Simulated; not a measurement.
{"formula": "Sb2Se3", "space_group": "Pnma", "property": "pair of antisites", "of": {"defect": "Sb and Se on each other's sites", "charge": 0}, "method": {"name": "r²SCAN+rVV10 supercell, relaxed in a fixed cell", "program": "dft", "known_error": "It wasn't checked against measurement; in seven tests a larger cell changed it by up to 0.34 eV, and may change it by more where the two atoms aren't neighbours or leave their sites."}, "notes": ["Two nearby atoms of unlike elements, from among Sb and Se, were exchanged in a supercell of 60 atoms that repeats every 11.6 Å, and all atoms were relaxed in the fixed cell.", "Only the neutral defect was calculated, though in a crystal with a gap a charged one may cost less.", "An element's sites are numbered in the order in which the structure lists them.", "The values leave out spin–orbit coupling.", "The remaining notes are on the crystal's structure and ground state.", "Without spin–orbit coupling, a narrow gap in r²SCAN+rVV10 of a compound of Sb, Te, Hg or Tl can be too wide as well as too narrow."], "structure": {"cell": {"a": 12.011, "b": 3.989, "c": 11.603}, "sites": [["Sb", "4c", 0.0302, 0.25, 0.1709], ["Sb", "4c", 0.3552, 0.25, 0.9615], ["Se", "4c", 0.0531, 0.25, 0.6287], ["Se", "4c", 0.2104, 0.25, 0.306], ["Se", "4c", 0.3721, 0.25, 0.5542]], "relaxed_in": "r²SCAN+rVV10", "starting_structure": "a measured one from the Crystallography Open Database"}, "values": {"energy_to_exchange_two_nearby_atoms_eV": 2.06}, "ground_state": {"method": "r²SCAN+rVV10", "program": "dft", "energy_above_hull_meV_per_atom": 0, "magnetic_order": "none"}, "notes_on_the_results": {"notes": ["The cheapest pair is Sb2–Se2 (2.80 Å), whose exchange takes 2.06 eV.", "The mean distance to the atoms that were nearest to each site goes from 2.73 to 2.52 Å with Se on Sb2's site (2 Se and 1 Sb, which end at 2.37 to 2.73 Å) and from 2.76 to 2.84 Å with Sb on Se2's site (2 Sb and 1 Se, which end at 2.73 to 2.93 Å).", "The crystal's gap in r²SCAN+rVV10 is 1.11 eV, and the swap leaves no level deep in it, and no free electrons or holes.", "A learned potential (PET-OMat) gave DFT its first guesses, and found no other low minimum by pushing the atoms around this pair, leaving aside any in which it goes back. Also relaxed: Sb1–Se2 (2.67 Å), 0.14 eV higher; Sb2–Se1 (2.60 Å), 0.16 eV higher; Sb1–Se3 (2.68 Å), 0.20 eV higher; Sb1–Se1 (3.22 Å), 0.36 eV higher; Sb2–Se3 (3.55 Å), 0.88 eV higher. The relaxation kept any symmetry that the pair has, which may be all that stops its atoms from going back."]}, "run_times": {"this_property": ["The learned potential PET-OMat, relaxations of a supercell with an antisite pair (60 atoms, 6 defect positions): 60 s on 16 vCPUs (AMD EPYC).", "r²SCAN+rVV10 relaxation in a fixed cell, 7 runs (60 atoms, 4 k-points): from 42 s (7 steps) to 53 s (8 steps) on 16 vCPUs (AMD EPYC), summing to 5.5 min.", "r²SCAN+rVV10 single point, 15 runs: from 9 s (20 atoms, 81 k-points) to 86 s (60 atoms, 3×3×3 k-mesh) on 16 vCPUs (AMD EPYC), summing to 11 min.", "Together these used 4.7 vCPU-hours.", "Its runs, timed or not, include those on the perfect crystal."]}}